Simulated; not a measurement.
{"formula": "Y6NiSe5", "space_group": "C2/m", "property": "band gap", "method": {"name": "HSE06, without phonons or spin–orbit coupling", "program": "dft", "known_error": "In our tests HSE06 closed several narrow gaps, of up to 0.3 eV, and an optical one of 0.75 eV. A zero can also be false where the real crystal has a lower symmetry."}, "notes": ["The calculation keeps the crystal's symmetry, so it could miss a gap that needs orbitals or charges to order, or atoms to pair."], "values": {"band_gap_eV": 0.0}, "structure": {"cell": {"a": 7.091, "b": 12.255, "c": 7.069, "beta": 109.63}, "sites": [["Y", "4i", 0.2298, 0, 0.7636], ["Y", "8j", 0.2304, 0.154, 0.2324], ["Ni", "2a", 0, 0, 0], ["Se", "2d", 0, 0.5, 0.5], ["Se", "4g", 0, 0.3344, 0], ["Se", "4h", 0, 0.1767, 0.5]], "relaxed_in": "r²SCAN", "starting_structure": "a calculated one from the Alexandria database"}, "ground_state": {"method": "r²SCAN", "program": "dft", "energy_above_hull_meV_per_atom": 0, "band_gap_eV": 0.0, "magnetic_order": "none"}, "notes_on_the_results": {"notes": ["The valence and conduction bands overlap, by at least 0.34 eV."]}, "run_times": {"this_property": ["HSE06 single point with band energies (12 atoms, 4×4×4 k-mesh, bands at 9 k-points): 45 s on 16 vCPUs (AMD EPYC).", "HSE06 single point (12 atoms, 4×4×4 k-mesh): 26 s on 16 vCPUs (AMD EPYC).", "Together these used 19 vCPU-minutes."]}}